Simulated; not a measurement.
{"formula": "BaNi3V2O8(OH)2", "space_group": "R-3m", "property": "infrared spectrum", "method": {"name": "r²SCAN+U (U = 2.4 eV on Ni and 1 eV on V), from the harmonic vibrations at Γ and the Born charges, with those charges from Berry phases, and with the electronic permittivity in HSE06", "program": "dft", "known_error": "In our tests of r²SCAN on 200 measured infrared and Raman lines of 41 crystals, half of the frequencies were within 1.6% and nine in ten within 7%, soft ones worst, but no intensity was compared with a measurement; none of those tests was on a magnet."}, "notes": ["In our tests HSE06's electronic permittivity was 5% below the measured one in MnO, and 7 to 25% below PBEsol+U's in four oxides.", "By symmetry, the optical modes are 6A1g + 7Eg, seen in Raman spectra alone; 8A2u + 10Eu, seen in infrared spectra alone; and 2A1u + A2g, seen in neither.", "Only a few kinds of bond are examined in naming a mode's motion, so it may also stretch others.", "The magnetic order has less symmetry than the atoms, and the modes are averaged over its domains, so any splitting that it causes is left out.", "The lines are at their harmonic, transverse frequencies. Stability away from Γ wasn't calculated. Intensities are areas, averaged over directions and for a mole of the formula as it's written. A relative one has the largest as 100, and is null where symmetry forbids the line. Brackets give the direction of the field that is absorbed. Only the main shares of the kinetic energy are given.", "Harmonic stretches of bonds to H lie several per cent above the real ones.", "The remaining notes are on the crystal's structure and ground state.", "In our tests on oxides of divalent Mn or Ni, the gap in r²SCAN with a U was mostly too narrow, by up to 1.8 eV.", "r²SCAN+U can choose the wrong magnetic order, or give one to a crystal that really has none."], "caution": "Some of these results are doubtful; see the notes after them.", "structure": {"cell": {"a": 5.868, "c": 20.981}, "sites": [["Ba", "3a", 0, 0, 0], ["Ni", "9d", 0.5, 0, 0.5], ["V", "6c", 0, 0, 0.4153], ["O", "6c", 0, 0, 0.2123], ["O", "6c", 0, 0, 0.336], ["O", "18h", 0.1632, 0.8368, 0.5593], ["H", "6c", 0, 0, 0.2592]], "relaxed_in": "r²SCAN+U (U = 2.4 eV on Ni and 1 eV on V)", "starting_structure": "a calculated one from the Materials Project"}, "values": {"infrared_active_lines": 18, "strongest_line_cm-1": 3252, "its_intensity_km_per_mol": 7016, "total_intensity_km_per_mol": 17927, "highest_polar_longitudinal_frequency_cm-1": 3321, "lines": [{"frequency_cm-1": 14, "symmetry": "Eu (⊥ c)", "relative_intensity": 2, "raman_active": false, "kinetic_energy": "Ba 60%, O 29%"}, {"frequency_cm-1": 114, "symmetry": "A2u (∥ c)", "relative_intensity": 1, "raman_active": false, "kinetic_energy": "Ba 75%"}, {"frequency_cm-1": 120, "symmetry": "Eu (⊥ c)", "relative_intensity": 0, "raman_active": false, "kinetic_energy": "O 47%, Ni 37%, Ba 15%"}, {"frequency_cm-1": 134, "symmetry": "Eg", "relative_intensity": null, "raman_active": true, "kinetic_energy": "O 66%, V 34%"}, {"frequency_cm-1": 139, "symmetry": "A1u", "relative_intensity": null, "raman_active": false, "kinetic_energy": "Ni 91%"}, {"frequency_cm-1": 179, "symmetry": "Eu (⊥ c)", "relative_intensity": 1, "raman_active": false, "kinetic_energy": "Ni 77%, O 20%"}, {"frequency_cm-1": 184, "symmetry": "Eg", "relative_intensity": null, "raman_active": true, "kinetic_energy": "O 86%"}, {"frequency_cm-1": 190, "symmetry": "A1g", "relative_intensity": null, "raman_active": true, "kinetic_energy": "V 56%, O 43%"}, {"frequency_cm-1": 212, "symmetry": "Eu (⊥ c)", "relative_intensity": 0, "raman_active": false, "kinetic_energy": "Ni 54%, O 34%"}, {"frequency_cm-1": 231, "symmetry": "A2u (∥ c)", "relative_intensity": 4, "raman_active": false, "kinetic_energy": "Ni 47%, V 32%, O 20%"}, {"frequency_cm-1": 240, "symmetry": "Eu (⊥ c)", "relative_intensity": 13, "raman_active": false, "kinetic_energy": "Ni 62%, O 28%"}, {"frequency_cm-1": 269, "symmetry": "A2g", "relative_intensity": null, "raman_active": false, "kinetic_energy": "O 100%"}, {"frequency_cm-1": 283, "symmetry": "A2u (∥ c)", "relative_intensity": 0, "raman_active": false, "kinetic_energy": "Ni 67%, O 31%"}, {"frequency_cm-1": 301, "symmetry": "A1u", "relative_intensity": null, "raman_active": false, "kinetic_energy": "O 91%"}, {"frequency_cm-1": 346, "symmetry": "Eg", "relative_intensity": null, "raman_active": true, "kinetic_energy": "O 99%"}, {"frequency_cm-1": 365, "symmetry": "A2u (∥ c)", "relative_intensity": 3, "raman_active": false, "kinetic_energy": "O 69%, Ni 21%"}, {"frequency_cm-1": 382, "symmetry": "Eu (⊥ c)", "relative_intensity": 0, "raman_active": false, "kinetic_energy": "O 88%"}, {"frequency_cm-1": 382, "symmetry": "Eg", "relative_intensity": null, "raman_active": true, "kinetic_energy": "O 86%"}, {"frequency_cm-1": 389, "symmetry": "Eu (⊥ c)", "relative_intensity": 2, "raman_active": false, "kinetic_energy": "O 87%"}, {"frequency_cm-1": 411, "symmetry": "A1g", "relative_intensity": null, "raman_active": true, "kinetic_energy": "O 94%"}, {"frequency_cm-1": 483, "symmetry": "A1g", "relative_intensity": null, "raman_active": true, "kinetic_energy": "O 90%", "motion": "shifts OH groups"}, {"frequency_cm-1": 496, "symmetry": "Eg", "relative_intensity": null, "raman_active": true, "kinetic_energy": "O 91%", "motion": "shifts OH groups"}, {"frequency_cm-1": 538, "symmetry": "Eu (⊥ c)", "relative_intensity": 7, "raman_active": false, "kinetic_energy": "O 71%, Ni 24%", "motion": "shifts OH groups"}, {"frequency_cm-1": 577, "symmetry": "A2u (∥ c)", "relative_intensity": 2, "raman_active": false, "kinetic_energy": "O 66%, Ni 28%", "motion": "shifts OH groups"}, {"frequency_cm-1": 730, "symmetry": "Eu (⊥ c)", "relative_intensity": 71, "raman_active": false, "kinetic_energy": "O 63%, V 37%", "motion": "stretches V–O"}, {"frequency_cm-1": 743, "symmetry": "Eg", "relative_intensity": null, "raman_active": true, "kinetic_energy": "O 66%, V 34%", "motion": "stretches V–O"}, {"frequency_cm-1": 785, "symmetry": "A2u (∥ c)", "relative_intensity": 16, "raman_active": false, "kinetic_energy": "O 87%", "motion": "stretches V–O"}, {"frequency_cm-1": 811, "symmetry": "A1g", "relative_intensity": null, "raman_active": true, "kinetic_energy": "O 92%", "motion": "stretches V–O"}, {"frequency_cm-1": 906, "symmetry": "A2u (∥ c)", "relative_intensity": 24, "raman_active": false, "kinetic_energy": "O 82%, V 18%", "motion": "stretches V–O"}, {"frequency_cm-1": 918, "symmetry": "A1g", "relative_intensity": null, "raman_active": true, "kinetic_energy": "O 74%, V 26%", "motion": "stretches V–O"}, {"frequency_cm-1": 984, "symmetry": "Eg", "relative_intensity": null, "raman_active": true, "kinetic_energy": "H 94%", "motion": "turns OH groups"}, {"frequency_cm-1": 990, "symmetry": "Eu (⊥ c)", "relative_intensity": 7, "raman_active": false, "kinetic_energy": "H 93%", "motion": "turns OH groups"}, {"frequency_cm-1": 3252, "symmetry": "A2u (∥ c)", "relative_intensity": 100, "raman_active": false, "kinetic_energy": "H 94%", "motion": "stretches O–H"}, {"frequency_cm-1": 3258, "symmetry": "A1g", "relative_intensity": null, "raman_active": true, "kinetic_energy": "H 94%", "motion": "stretches O–H"}]}, "ground_state": {"method": "r²SCAN+U", "program": "dft", "energy_above_hull_meV_per_atom": 0, "magnetic_order": "antiferromagnetic"}, "notes_on_the_results": {"notes": ["The Born charges, as means over directions and each element's atoms, are 2.84 for Ba, 2.15 for Ni, 3.74 for V, −1.84 for O and 0.81 for H. A line's dipole needn't follow from the mean Born charges, since their principal values run from 1.65 to 2.73 for Ni, from −3.69 to −0.84 for O and from 0.27 to 1.87 for H.", "The polar mode at 14 cm⁻¹ is so soft that a small error in the forces would move it far.", "The lowest vibration at Γ, at 14 cm⁻¹, is too near zero to tell whether the crystal would distort.", "The remaining notes are on the crystal's structure and ground state.", "The crystal's relaxation began in space group C2/m with 18 atoms in the primitive cell, and ended within 0.03 Å of the higher symmetry of space group R-3m."]}, "run_times": {"this_property": ["r²SCAN+U finite-difference Γ-point phonons with their ground state (36 atoms, 36 k-points, spin-polarised): 47 min on 16 vCPUs (AMD EPYC).", "r²SCAN+U single point with Berry-phase polarisation, 55 runs (36 atoms, 60 k-points, spin-polarised): 39 to 69 s each on 16 vCPUs (AMD EPYC), summing to 52 min.", "HSE06 single point (36 atoms, 12 k-points, spin-polarised): 65 s on 16 vCPUs (AMD EPYC).", "HSE06 DFPT permittivity and Born charges with their ground state (36 atoms, 12 k-points, further k-points of its own for the field's response, spin-polarised): 7.1 min on 32 vCPUs (AMD EPYC).", "Together these used 30 vCPU-hours."]}}